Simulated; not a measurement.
{"formula": "Pd5Pt6Au", "space_group": "Immm", "property": "electric field gradients and quadrupole couplings", "method": {"name": "r²SCAN", "program": "dft", "known_error": "In our tests on 74 crystals, none a known magnet or with a U, 83 quadrupole couplings lay typically 10% from the measured ones, but small ones can be far off, and in four salts with nearly degenerate d orbitals Fe's Mössbauer splittings were mostly 1.6 to 3 times too large."}, "notes": ["Spin–orbit coupling is left out, which can move the gradients at and beside Pt and Au. In our tests it moved some heavy elements' by next to nothing, and Bi's in Bi₂Se₃ by over half.", "The gradients are those of the magnetic state, whose order, uneven filling of the orbitals or slight distortion can give a site a gradient or an asymmetry that the structure's symmetry forbids."], "caution": "Some of these results are doubtful; see the notes after them.", "values": {"sites": null}, "structure": {"cell": {"a": 3.924, "b": 7.94, "c": 11.773}, "sites": [["Pd", "2a", 0, 0, 0], ["Pd", "4i", 0, 0, 0.3334], ["Pd", "4j", 0.5, 0, 0.1674], ["Pt", "4h", 0, 0.2555, 0.5], ["Pt", "8l", 0, 0.2472, 0.1678], ["Au", "2d", 0.5, 0, 0.5]], "relaxed_in": "r²SCAN", "starting_structure": "a calculated one from the Alexandria database"}, "ground_state": {"method": "r²SCAN", "program": "dft", "energy_above_hull_meV_per_atom": 34, "magnetic_order": "ferromagnetic", "kind_of_order_is_decided_in_this_method": false}, "notes_on_the_results": {"notes": ["The gradients are for atoms at rest. Vzz is the tensor's principal value of largest size, in 10²¹ V/m², and η its asymmetry. C_Q is the size of eQVzz/h, for ¹⁹⁷Au, which has spin 3/2 and Q = +547 mb (Stone, IAEA, INDC(NDS)-0833, 2021). A site's number counts its element's sites in the structure's order. None is given as a value, since a gradient at Au didn't settle.", "The gradient at Au didn't settle, since its Vzz of about −0.07 changes by 0.15 on a coarser mesh of k-points.", "Vzz at other sites: Pd1 +1.65, Pd2 +2.39, Pd3 +2.12, Pt1 +1.58, Pt2 −0.97. Vzz at Pt2 is unsure, since it changes much with the k-points.", "At another element's site that isn't called unsure, a coarser mesh of k-points may change the gradient by up to a quarter, or by 0.04 × 10²¹ V/m² where it is small.", "The remaining notes are on the crystal's structure and ground state.", "The magnetic order is undecided, since the lowest states are too close to rank with confidence. DFT often gives a metal weak moments that the real one lacks, so this one's may not be real.", "The moments vanish in a run with spin–orbit coupling, so the magnetic order that is given may exist only without it."]}, "run_times": {"this_property": ["r²SCAN single point with electric field gradients, 2 runs (12 atoms, spin-polarised, 800 eV cutoff): 72 s (540 k-points) and 2.0 min (1,080 k-points) on 16 vCPUs (AMD EPYC)."]}}